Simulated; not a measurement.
{"formula": "Ba2RuOF6", "space_group": "Cc", "property": "band gap under pressure", "method": {"name": "r²SCAN, from cells of slightly less and more volume with the shape and atoms relaxed, at 0 K", "program": "dft", "known_error": "In our tests of r²SCAN on nine mostly stiff crystals without moments, the gap's dE/d ln V was on average 1.0 eV from the measured one and its dE/dP 7 meV per GPa, though a soft crystal's error per GPa can be many times that."}, "caution": "Some of these results are doubtful; see the notes after them.", "structure": {"cell": {"a": 11.495, "b": 9.312, "c": 7.135, "beta": 125.66}, "sites": [["Ba", "4a", 0, 0.1204, 0], ["Ba", "4a", 0.2012, 0.3312, 0.6565], ["Ru", "4a", 0.3725, 0.0027, 0.5367], ["O", "4a", 0.3669, 0.0388, 0.7821], ["F", "4a", -0.0027, 0.1537, 0.3674], ["F", "4a", 0.0634, 0.4072, 0.1817], ["F", "4a", 0.1783, 0.09, 0.8711], ["F", "4a", 0.2769, 0.1924, 0.3923], ["F", "4a", 0.3175, 0.4612, 0.0513], ["F", "4a", 0.4708, 0.1799, 0.1883]], "relaxed_in": "r²SCAN", "starting_structure": "a guess, made by putting other elements into another crystal's structure, and relaxing or resizing it with learned potentials"}, "values": {"gap_slope_with_pressure_meV_per_GPa": 13.2, "gap_slope_with_log_volume_eV": -0.81, "least_direct_gap_slope_with_log_volume_eV": -0.77, "hydrostatic_bulk_modulus_GPa": 61.4}, "ground_state": {"method": "r²SCAN", "program": "dft", "energy_above_hull_meV_per_atom": 6, "band_gap_eV": 0.18, "magnetic_order": "none"}, "notes_on_the_results": {"notes": ["With 1% less and more volume (steps of 0.01 in ln V), and the shape and atoms relaxed, the pressure changes by +0.63 and −0.60 GPa, which is a bulk modulus of 61.4 GPa. Each 1% of volume changes a by 0.37%, b by 0.41% and c by 0.14%, and the angles too.", "The r²SCAN gap changes by +8 meV when squeezed and by −8 meV when stretched, so dE/d ln V is −0.81 eV and dE/dP is 13.2 meV per GPa.", "The least direct gap changes by +8 meV when squeezed and by −8 meV when stretched, so its dE/d ln V is −0.77 eV and its dE/dP is 12.6 meV per GPa.", "A slope of under 1 eV in the volume is within the method's error, so even its sign is unsure.", "The remaining notes are on the crystal's structure and ground state.", "In r²SCAN, a gap as narrow as this crystal's is often half the real one, or less."]}, "run_times": {"this_property": ["r²SCAN relaxation in a fixed cell, 7 runs (20 atoms, 120 k-points): from 16 s (2 steps) to 43 s (6 steps) on 16 vCPUs, summing to 3.8 min.", "r²SCAN single point with band energies, 3 runs (20 atoms, 80 k-points, bands at 113 k-points): 22 to 30 s each on 16 vCPUs (AMD EPYC), summing to 79 s.", "Together these used 82 vCPU-minutes."]}}